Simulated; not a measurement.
{"formula": "Ca2Zn6Sn3", "space_group": "P-62m", "property": "electric field gradients and quadrupole couplings", "method": {"name": "r²SCAN", "program": "dft", "known_error": "In our tests on 74 crystals, 83 quadrupole couplings of various elements lay typically 10% from the measured ones, and within 25% four times in five, though small ones can be far off."}, "notes": ["The gradients are for atoms at rest. Vzz is the tensor's principal value of largest size. A coupling is the size of eQVzz/h, for the isotope's tabulated quadrupole moment Q (Stone, IAEA, INDC(NDS)-0833, 2021). A site's number counts its element's sites in the structure's order.", "Spin–orbit coupling is left out, which can move the gradients at and beside Sn. In our tests it moved some heavy elements' by next to nothing, and Bi's in Bi₂Se₃ by over half.", "The remaining notes are on the crystal's structure and ground state.", "r²SCAN puts grey tin, the reference for Sn, about 0.1 eV per atom too far below white tin, the metal (against the real difference in Mehl et al., arXiv:2010.07168). So a metal's formation energy can be about 0.1 eV too high for each Sn atom, as our fit to measured intermetallics also finds, with a wide scatter. That changes its energy above the hull only where elemental Sn is a competing phase."], "caution": "Some of these results are doubtful; see the notes after them.", "structure": {"cell": {"a": 7.943, "c": 4.358}, "sites": [["Ca", "2c", "1/3", "2/3", 0], ["Zn", "3f", 0.1807, 0, 0], ["Zn", "3g", 0.7119, 0, 0.5], ["Sn", "3g", 0.3736, 0, 0.5]], "relaxed_in": "r²SCAN", "starting_structure": "a calculated one from the Open Quantum Materials Database"}, "values": {"sites": {"Ca": {"Vzz_1e21_V_per_m2": -0.24, "asymmetry": 0.0, "isotope": "43Ca", "quadrupole_coupling_size_MHz": 0.237, "highest_NQR_line_MHz": 0.051}, "Zn1": {"Vzz_1e21_V_per_m2": -3.89, "asymmetry": 0.53, "Vzz_axis": "at right angles to c", "isotope": "67Zn", "quadrupole_coupling_size_MHz": 11.5, "highest_NQR_line_MHz": 3.28}, "Zn2": {"Vzz_1e21_V_per_m2": -3.47, "asymmetry": 0.74, "Vzz_axis": "at right angles to c", "isotope": "67Zn", "quadrupole_coupling_size_MHz": 10.2, "highest_NQR_line_MHz": 2.82}, "Sn": {"Vzz_1e21_V_per_m2": -6.02, "asymmetry": 0.75}}}, "ground_state": {"method": "r²SCAN", "program": "dft", "energy_above_hull_meV_per_atom": 70, "magnetic_order": "none"}, "notes_on_the_results": {"notes": ["At Ca and Sn, a coarser mesh of k-points may change the gradient by up to a quarter, or by 0.04 × 10²¹ V/m² where it is small."]}, "run_times": {"this_property": ["r²SCAN single point with electric field gradients (11 atoms, 960 k-points): 18 s on 16 vCPUs (AMD EPYC).", "r²SCAN single point with electric field gradients (11 atoms, 588 k-points): 27 s on 4 vCPUs (AMD EPYC).", "Together these used 6.6 vCPU-minutes."]}}